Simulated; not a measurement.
{"series": "The ions of HfCl2(NMe2)ₙ, in the gas", "what_changes": "the number of NMe2 ligands, n", "about": "These values are gathered from the members' own records, and the series may have further members that aren't given here. A pair of members is compared in the methods that have both. The methods disagree on it if two put it in opposite orders, each by more than any stated margin, and it's otherwise too close to tell if one is within that margin. Signs are counted likewise. A percentage is null where the mean size is within the margin. Agreement between methods doesn't show that they're right.", "quantities": [{"quantity": "the vertical ionisation energy, in eV", "methods_and_checks": ["Single points in PySCF, in a triple-zeta basis with diffuse functions (quadruple zeta for CCSD(T)), on ωB97X-D3(BJ) structures, with a shared spin–orbit shift and, unless the value is vertical, zero-point energy. A member may never have been made. The check that follows covers only the members that are marked as within it. On 24 measured vertical ionisation energies of transition metals' compounds (d⁰ and d¹⁰ halides and oxides, metallocenes and two carbonyls), ωB97M-V is off by a mean of 0.22 eV (2.3%), which passes the limit of 5% that was set beforehand, as do its trends."], "members": [{"member": "HfCl2", "note": "In the reference determinant of CCSD(T), HfCl2 is a mixture of spins (⟨S²⟩ is 0.51, against 0.00 for a pure singlet), which makes CCSD(T) and B2GP-PLYP-D3(BJ) less sure.", "ωB97M-V": 8.28, "PBE0-D3(BJ)": 8.09, "r²SCAN-D4": 8.15, "B2GP-PLYP-D3(BJ)": 8.03, "CCSD(T)": 8.15}, {"member": "HfCl2(NMe2)", "ωB97M-V": 6.99, "PBE0-D3(BJ)": 7.01, "r²SCAN-D4": 7.06, "B2GP-PLYP-D3(BJ)": 6.93, "CCSD(T)": 6.96}, {"member": "HfCl2(NMe2)2", "ωB97M-V": 8.53, "PBE0-D3(BJ)": 8.34, "r²SCAN-D4": 8.09, "B2GP-PLYP-D3(BJ)": 8.53}], "agreement": {"margin": 0.05, "all methods": {"on_each_member's_sign": {"agree": 3, "disagree": 0}, "on_each_pair's_order": {"agree": 2, "disagree": 1}}, "PBE0-D3(BJ) against ωB97M-V": {"on_each_member's_sign": {"agree": 3, "disagree": 0}, "on_each_pair's_order": {"agree": 3, "disagree": 0}, "mean_difference": -0.12, "mean_absolute_difference_as_percent_of_the_mean_size": 1.7, "mean_absolute_difference_in_changes_between_members_as_percent_of_their_mean_size": 13.6}, "r²SCAN-D4 against ωB97M-V": {"on_each_member's_sign": {"agree": 3, "disagree": 0}, "on_each_pair's_order": {"agree": 2, "disagree": 1}, "mean_difference": -0.167, "mean_absolute_difference_as_percent_of_the_mean_size": 2.7, "mean_absolute_difference_in_changes_between_members_as_percent_of_their_mean_size": 33.1}, "B2GP-PLYP-D3(BJ) against ωB97M-V": {"on_each_member's_sign": {"agree": 3, "disagree": 0}, "on_each_pair's_order": {"agree": 3, "disagree": 0}, "mean_difference": -0.103, "mean_absolute_difference_as_percent_of_the_mean_size": 1.3, "mean_absolute_difference_in_changes_between_members_as_percent_of_their_mean_size": 16.2}, "CCSD(T) against ωB97M-V": {"on_each_member's_sign": {"agree": 2, "disagree": 0}, "on_each_pair's_order": {"agree": 1, "disagree": 0}, "mean_difference": -0.08, "mean_absolute_difference_as_percent_of_the_mean_size": 1.0, "mean_absolute_difference_in_changes_between_members_as_percent_of_their_mean_size": 7.8}}}, {"quantity": "the adiabatic ionisation energy, in eV", "methods_and_checks": ["Single points in PySCF, in a triple-zeta basis with diffuse functions (quadruple zeta for CCSD(T)), on ωB97X-D3(BJ) structures, with a shared spin–orbit shift and, unless the value is vertical, zero-point energy. A member may never have been made. Each ion has the lowest form that any start reached. Other isomers weren't searched for, and may lie lower. The check that follows covers only the members that are marked as within it. On 23 measured adiabatic ionisation energies of transition metals' compounds (small oxides, carbonyls, Cp compounds and three monofluorides), ωB97M-V is off by a mean of 0.22 eV (2.9%), which passes the limit of 5% that was set beforehand, as do its trends."], "members": [{"member": "HfCl2", "note": "In the reference determinant of CCSD(T), HfCl2 is a mixture of spins (⟨S²⟩ is 0.51, against 0.00 for a pure singlet), which makes CCSD(T) and B2GP-PLYP-D3(BJ) less sure.", "ωB97M-V": 7.66, "PBE0-D3(BJ)": 7.4, "r²SCAN-D4": 7.34, "B2GP-PLYP-D3(BJ)": 7.46, "CCSD(T)": 7.61}, {"member": "HfCl2(NMe2)", "ωB97M-V": 6.8, "PBE0-D3(BJ)": 6.8, "r²SCAN-D4": 6.83, "B2GP-PLYP-D3(BJ)": 6.76, "CCSD(T)": 6.82}, {"member": "HfCl2(NMe2)2", "ωB97M-V": 7.9, "PBE0-D3(BJ)": 7.65, "r²SCAN-D4": 7.51, "B2GP-PLYP-D3(BJ)": 7.85}], "agreement": {"margin": 0.05, "all methods": {"on_each_member's_sign": {"agree": 3, "disagree": 0}, "on_each_pair's_order": {"agree": 3, "disagree": 0}}, "PBE0-D3(BJ) against ωB97M-V": {"on_each_member's_sign": {"agree": 3, "disagree": 0}, "on_each_pair's_order": {"agree": 3, "disagree": 0}, "mean_difference": -0.17, "mean_absolute_difference_as_percent_of_the_mean_size": 2.3, "mean_absolute_difference_in_changes_between_members_as_percent_of_their_mean_size": 23.6}, "r²SCAN-D4 against ωB97M-V": {"on_each_member's_sign": {"agree": 3, "disagree": 0}, "on_each_pair's_order": {"agree": 3, "disagree": 0}, "mean_difference": -0.227, "mean_absolute_difference_as_percent_of_the_mean_size": 3.3, "mean_absolute_difference_in_changes_between_members_as_percent_of_their_mean_size": 38.2}, "B2GP-PLYP-D3(BJ) against ωB97M-V": {"on_each_member's_sign": {"agree": 3, "disagree": 0}, "on_each_pair's_order": {"agree": 3, "disagree": 0}, "mean_difference": -0.0967, "mean_absolute_difference_as_percent_of_the_mean_size": 1.3, "mean_absolute_difference_in_changes_between_members_as_percent_of_their_mean_size": 14.5}, "CCSD(T) against ωB97M-V": {"on_each_member's_sign": {"agree": 2, "disagree": 0}, "on_each_pair's_order": {"agree": 1, "disagree": 0}, "mean_difference": -0.015, "mean_absolute_difference_as_percent_of_the_mean_size": 0.5, "mean_absolute_difference_in_changes_between_members_as_percent_of_their_mean_size": 8.1}}}, {"quantity": "the adiabatic electron affinity, in eV", "methods_and_checks": ["Single points in PySCF, in a triple-zeta basis with diffuse functions (quadruple zeta for CCSD(T)), on ωB97X-D3(BJ) structures, with a shared spin–orbit shift and, unless the value is vertical, zero-point energy. A member may never have been made. Each ion has the lowest form that any start reached. Other isomers weren't searched for, and may lie lower. The check that follows covers only the members that are marked as within it. On 36 measured adiabatic electron affinities of transition metals' compounds (mostly oxides and carbonyls, with only two halides), ωB97M-V is off by a mean of 0.20 eV (9.8%), which passes the limit of 12% that was set beforehand, as do its trends."], "members": [{"member": "HfCl2", "note": "In the reference determinant of CCSD(T), HfCl2 is a mixture of spins (⟨S²⟩ is 0.51, against 0.00 for a pure singlet), which makes CCSD(T) and B2GP-PLYP-D3(BJ) less sure.", "ωB97M-V": 1.25, "PBE0-D3(BJ)": 1.28, "r²SCAN-D4": 1.24, "B2GP-PLYP-D3(BJ)": 1.35, "CCSD(T)": 1.35}, {"member": "HfCl2(NMe2)", "ωB97M-V": 0.85, "PBE0-D3(BJ)": 0.72, "r²SCAN-D4": 0.64, "B2GP-PLYP-D3(BJ)": 0.84, "CCSD(T)": 0.97}, {"member": "HfCl2(NMe2)2", "ωB97M-V": 0.09, "PBE0-D3(BJ)": 0.14, "r²SCAN-D4": 0.18, "B2GP-PLYP-D3(BJ)": 0.01}], "agreement": {"margin": 0.05, "all methods": {"on_each_member's_sign": {"agree": 2, "disagree": 0, "too_close_to_tell": 1}, "on_each_pair's_order": {"agree": 3, "disagree": 0}}, "PBE0-D3(BJ) against ωB97M-V": {"on_each_member's_sign": {"agree": 3, "disagree": 0}, "on_each_pair's_order": {"agree": 3, "disagree": 0}, "mean_difference": -0.0167, "mean_absolute_difference_as_percent_of_the_mean_size": 9.6, "mean_absolute_difference_in_changes_between_members_as_percent_of_their_mean_size": 15.5}, "r²SCAN-D4 against ωB97M-V": {"on_each_member's_sign": {"agree": 3, "disagree": 0}, "on_each_pair's_order": {"agree": 3, "disagree": 0}, "mean_difference": -0.0433, "mean_absolute_difference_as_percent_of_the_mean_size": 14.2, "mean_absolute_difference_in_changes_between_members_as_percent_of_their_mean_size": 25.9}, "B2GP-PLYP-D3(BJ) against ωB97M-V": {"on_each_member's_sign": {"agree": 2, "disagree": 0, "too_close_to_tell": 1}, "on_each_pair's_order": {"agree": 3, "disagree": 0}, "mean_difference": 0.00333, "mean_absolute_difference_as_percent_of_the_mean_size": 8.7, "mean_absolute_difference_in_changes_between_members_as_percent_of_their_mean_size": 15.5}, "CCSD(T) against ωB97M-V": {"on_each_member's_sign": {"agree": 2, "disagree": 0}, "on_each_pair's_order": {"agree": 1, "disagree": 0}, "mean_difference": 0.11, "mean_absolute_difference_as_percent_of_the_mean_size": 10.5, "mean_absolute_difference_in_changes_between_members_as_percent_of_their_mean_size": 5.0}}}, {"quantity": "the peak of the total cross section for ionisation by electrons, in Å²", "methods_and_checks": ["The binary-encounter-Bethe (BEB) model, on PySCF's Hartree–Fock orbitals with its threshold moved to DFT's ionisation energy, or on G₀W₀'s levels from ωB97X-D3(BJ). Both have core potentials beyond Ne. On 1 measured peak cross section of a transition metal's compound, BEB on Hartree–Fock's levels is off by 0.30 Å² (2.0%), but that is too few to judge."], "members": [{"member": "HfCl2", "note": "In the reference determinant of CCSD(T), HfCl2 is a mixture of spins (⟨S²⟩ is 0.51, against 0.00 for a pure singlet), which makes CCSD(T) and B2GP-PLYP-D3(BJ) less sure.", "BEB on Hartree–Fock's levels": 11.0, "BEB on G₀W₀'s levels": 12.1}, {"member": "HfCl2(NMe2)", "BEB on Hartree–Fock's levels": 17.8, "BEB on G₀W₀'s levels": 20.0}, {"member": "HfCl2(NMe2)2", "BEB on Hartree–Fock's levels": 24.8, "BEB on G₀W₀'s levels": 28.3}], "agreement": {"BEB on G₀W₀'s levels against BEB on Hartree–Fock's levels": {"on_each_member's_sign": {"agree": 3, "disagree": 0}, "on_each_pair's_order": {"agree": 3, "disagree": 0}, "mean_difference": 2.27, "mean_absolute_difference_as_percent_of_the_mean_size": 12.7, "mean_absolute_difference_in_changes_between_members_as_percent_of_their_mean_size": 17.4}}}, {"quantity": "the mean static electronic polarisability, in Å³", "methods_and_checks": ["ωB97M-V without its VV10 term, in PySCF, with all electrons in x2c-TZVPPall and diffuse functions. The polarisability is the electronic part alone, from the dipole in small static fields. The check that follows covers only the members that are marked as within it. On 16 measured polarisabilities (of hydrides, halides, three metallocenes and OsO4), ωB97M-V is off by a mean of 0.31 Å³ (3.6%), which passes the limit of 6% that was set beforehand, as do its trends."], "members": [{"member": "HfCl2", "note": "In the reference determinant of CCSD(T), HfCl2 is a mixture of spins (⟨S²⟩ is 0.51, against 0.00 for a pure singlet), which makes CCSD(T) and B2GP-PLYP-D3(BJ) less sure.", "ωB97M-V": 12.6}, {"member": "HfCl2(NMe2)", "ωB97M-V": 16.3}, {"member": "HfCl2(NMe2)2", "ωB97M-V": 20.6}]}]}